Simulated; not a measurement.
{"formula": "V4O7F5", "space_group": "C2", "property": "electric field gradients and quadrupole couplings", "method": {"name": "r²SCAN+U (U = 1 eV on V)", "program": "dft", "known_error": "In our tests on 74 crystals, none a known magnet or with a U, 83 quadrupole couplings lay typically 10% from the measured ones, but small ones can be far off, and in four salts with nearly degenerate d orbitals Fe's Mössbauer splittings were mostly 1.6 to 3 times too large."}, "notes": ["The gradients are for atoms at rest. Vzz is the tensor's principal value of largest size. A coupling is the size of eQVzz/h, for the isotope's tabulated quadrupole moment Q (Stone, IAEA, INDC(NDS)-0833, 2021). A site's number counts its element's sites in the structure's order.", "The gradients are those of the magnetic state, whose order, uneven filling of the orbitals or slight distortion can give a site a gradient or an asymmetry that the structure's symmetry forbids. Where it makes a site's atoms differ, the largest is given. An NQR line leaves out the hyperfine field of that order, which would split it.", "The remaining notes are on the crystal's structure and ground state.", "r²SCAN+U can choose the wrong magnetic order, or give one to a crystal that really has none.", "A U can give moments to a compound with one d electron that really has none, as it does the metal SrVO₃, and VO₂, whose ions really pair."], "caution": "Some of these results are doubtful; see the notes after them.", "values": {"sites": {"V1": {"Vzz_1e21_V_per_m2": -4.4, "asymmetry": 0.8, "Vzz_axis": "towards a neighbouring O", "isotope": "51V", "quadrupole_coupling_size_MHz": 5.53, "highest_NQR_line_MHz": 1.1}, "V2": {"Vzz_1e21_V_per_m2": 2.53, "asymmetry": 0.72, "Vzz_axis": "at 74° to its shortest bond (to O)", "isotope": "51V", "quadrupole_coupling_size_MHz": 3.18, "highest_NQR_line_MHz": 0.644}, "O1": {"Vzz_1e21_V_per_m2": 3.49, "asymmetry": 0.63, "isotope": "17O", "quadrupole_coupling_size_MHz": 2.16, "highest_NQR_line_MHz": 0.607}, "O2": {"Vzz_1e21_V_per_m2": 1.38, "asymmetry": 0.9, "isotope": "17O", "quadrupole_coupling_size_MHz": 0.854, "highest_NQR_line_MHz": 0.23}, "O3": {"Vzz_1e21_V_per_m2": 2.65, "asymmetry": 0.25, "isotope": "17O", "quadrupole_coupling_size_MHz": 1.64, "highest_NQR_line_MHz": 0.487}, "O4": {"Vzz_1e21_V_per_m2": 3.87, "asymmetry": 0.92, "isotope": "17O", "quadrupole_coupling_size_MHz": 2.4, "highest_NQR_line_MHz": 0.643}, "F1": {"Vzz_1e21_V_per_m2": 10.9, "asymmetry": 0.07}, "F2": {"Vzz_1e21_V_per_m2": 12.3, "asymmetry": 0.1}, "F3": {"Vzz_1e21_V_per_m2": 11.0, "asymmetry": 0.1}}}, "structure": {"cell": {"a": 9.039, "b": 5.145, "c": 8.659, "beta": 107.29}, "sites": [["V", "4c", 0.1056, 0, 0.8717], ["V", "4c", 0.1529, 0.528, 0.3811], ["O", "2a", 0, 0.1215, 0], ["O", "4c", 0.0028, 0.7521, 0.7916], ["O", "4c", 0.2437, 0.4587, 0.2444], ["O", "4c", 0.2455, 0.3094, 0.5374], ["F", "2b", 0, 0.609, 0.5], ["F", "4c", 0.0099, 0.2434, 0.7102], ["F", "4c", 0.2481, 0.8433, 0.0433]], "relaxed_in": "r²SCAN+U (U = 1 eV on V)", "starting_structure": "a calculated one from the Materials Project"}, "ground_state": {"method": "r²SCAN+U", "program": "dft", "energy_above_hull_meV_per_atom": 23, "magnetic_order": "ferromagnetic"}, "notes_on_the_results": {"notes": ["At V2, a coarser mesh of k-points changes the gradient by 7%.", "By Löwdin's projections, V1's d orbitals hold 3.08 electrons, and dxy + dx²−y² − (dxz + dyz)/2 − dz² is −0.08, with z along the axis of Vzz; V2's d orbitals hold 3.13 electrons, and dxy + dx²−y² − (dxz + dyz)/2 − dz² is +0.02, with z along the axis of Vzz. These counts move charge from anions to cations, so they compare only between sites with like neighbours, and to about 0.03 electron. A positive imbalance makes Vzz more positive, but uneven p orbitals, which aren't counted, often outweigh it.", "At O1, O2, O3, O4, F1, F2 and F3, a coarser mesh of k-points may change the gradient by up to a quarter, or by 0.04 × 10²¹ V/m² where it is small.", "Where the asymmetry is near 1, Vzz's sign and axis say little.", "The remaining notes are on the crystal's structure and ground state.", "Another structure of this formula, one from the Materials Project in space group P1, lies 12 meV per atom below the crystal.", "The electrons with a U may settle in several states, and this is the lowest that a search found in this cell.", "The crystal comes out as a metal with its U, which suits insulators: a U favours moments, and an order of charges or orbitals that would open a gap can be missed."]}, "run_times": {"this_property": ["r²SCAN+U single point with electric field gradients, 2 runs (16 atoms, spin-polarised): 90 s (500 k-points) and 6.9 min (980 k-points) on 16 vCPUs (Intel Xeon).", "r²SCAN+U single point (16 atoms, 480 k-points, spin-polarised): 2.3 min on 16 vCPUs (Intel Xeon).", "Together these used 2.8 vCPU-hours."]}}